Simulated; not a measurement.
{"formula": "Ti3Pd5", "space_group": "Cmmm", "property": "magnetic ground state among collinear orders", "method": {"name": "r²SCAN", "program": "dft", "known_error": "On metals with no moment on V to Ni or in an f shell in our tests, it told rightly whether a magnet has a net moment or is an antiferromagnet in 4 of 7, gave moments to 7 of 18 that have no magnetic order, and made weak magnets' moments several times too large. Its competing phases and elements may have used any of our builds. Put on one zero, their energies agreed within 0.13 meV per atom in nine of ten, but about one magnetic run in fifty ended in another state."}, "notes": ["The moments are spins alone, and a site's is that within a sphere whose radius is about 0.4 of its atom's shortest bond.", "A label such as Ti1 counts that element's sites, in the structure's order.", "r²SCAN can give a metal moments that are too large, or that the real one lacks, and can choose the wrong order."], "caution": "Some of these results are doubtful; see the notes after them.", "structure": {"cell": {"a": 7.734, "b": 8.006, "c": 3.913}, "sites": [["Ti", "2a", 0, 0, 0], ["Ti", "4j", 0, 0.27, 0.5], ["Pd", "2b", 0.5, 0, 0], ["Pd", "4e", 0.25, 0.25, 0], ["Pd", "4h", 0.2368, 0, 0.5]], "relaxed_in": "r²SCAN", "starting_structure": "a calculated one from the Alexandria database"}, "values": {"magnetic_order": "antiferromagnetic", "kind_of_order_is_decided_in_this_method": false, "net_moment_μB_per_formula_unit": 0.0, "site_moments_μB": {"Ti1": [0.57, -0.57], "Ti2": [0.35, -0.35]}, "list_of_orders": [{"order": "the ground state's order (spins opposed in none of the Ti2–Ti2 pairs at 3.68 Å, all at 3.88 Å, none of the Ti1–Ti1 pairs at 3.91 Å, none of the Ti2–Ti2 pairs at 3.91 Å and all of the Ti1–Ti1 pairs at 5.57 Å)", "energy_meV_per_magnetic_atom": -3.4}, {"order": "spins opposed in all of the Ti2–Ti2 pairs at 3.68 Å, half at 3.88 Å, none of the Ti1–Ti1 pairs at 3.91 Å, none of the Ti2–Ti2 pairs at 3.91 Å and half of the Ti1–Ti1 pairs at 5.57 Å", "energy_meV_per_magnetic_atom": -2.6}, {"order": "parallel spins", "energy_meV_per_magnetic_atom": 0}]}, "ground_state": {"method": "r²SCAN", "program": "dft", "energy_above_hull_meV_per_atom": 52}, "notes_on_the_results": {"notes": ["By their coarse meshes of k-points, the list's energies can be several meV off.", "The crystal lies 52 meV per atom above another structure of this formula, a measured one (COD 1522190) in space group P4/mmm.", "The magnetic order is undecided, since the lowest states are too close to rank with confidence. One of them has a net moment of 1.6 μB per formula unit, and the values are for another. Spins are parallel out to 3.68 Å, and opposed in all of the Ti2–Ti2 pairs at 3.88 Å and in none of the Ti1–Ti1 pairs at 3.91 Å. The spins form alternating (100) layers, 3.9 Å apart.", "This is the lowest state found from 14 collinear starts. The list's distances and energies, per Ti, are from rougher runs with fewer k-points, on the structure relaxed from parallel spins. With the full k-points, and relaxed only where that promised a gain, this state lies 3.7 meV per Ti below parallel spins. Relaxing this order promised next to no gain, so its structure is the one to which the parallel start relaxed. The list leaves out further states, from +1.1 up."]}}